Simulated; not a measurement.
{"formula": "Cu2ZrIn", "space_group": "Fm-3m", "property": "core-level shift in X-ray photoemission", "of": {"line": "Zr 3d", "reference": "zirconium, in space group 194"}, "method": {"name": "r²SCAN without spin–orbit coupling, with a core electron lifted to the Fermi level on one atom in a supercell of 32 atoms, and the valence electrons relaxed (ΔSCF). Our own script subtracts the reference crystal's result", "program": "VASP 6.6.1", "known_error": "In our tests on 43 lines of metals it missed the measured shifts by 0.3 eV on average, and Pd's and Pt's in intermetallics were about 0.6 too high."}, "notes": ["A positive shift is a higher binding energy than the reference's. The initial-state part is from the level's depth in the ground state, and the screening part is positive where the hole is screened less well than in the reference. Satellites, vibrations and surfaces are left out.", "The level's depth is from the crystal's own cell, and the screening part from two runs of the supercell with the same settings, with the hole and without. There the hole's atom is a species of its own, and the others may have softer PAW files.", "The reference was calculated at its measured structure."], "values": {"binding_energy_from_the_fermi_level_eV": 179.55, "binding_energy_shift_eV": 0.75, "initial_state_part_eV": 0.85, "screening_part_eV": -0.1, "counted_from": "the Fermi level", "reference_counted_from": "the Fermi level"}, "structure": {"cell": {"a": 6.386}, "sites": [["Cu", "8c", 0.25, 0.25, 0.25], ["Zr", "4a", 0, 0, 0], ["In", "4b", 0.5, 0.5, 0.5]], "relaxed_in": "r²SCAN", "starting_structure": "a measured one from the Crystallography Open Database"}, "ground_state": {"method": "r²SCAN", "program": "our DFT code", "energy_above_hull_meV_per_atom": 0, "magnetic_order": "none"}, "run_times": {"this_property": ["VASP, r²SCAN ground state with its core levels, 2 runs: 36 s (4 atoms, 15×15×15 k-mesh) and 45 s (2 atoms, 5,733 k-points) on 16 vCPUs.", "VASP, r²SCAN ΔSCF core-level binding energy from a ground state and a core-hole run, 2 runs: 5.0 min (32 atoms, 4×4×4 k-mesh) and 9.2 min (36 atoms, 48 k-points) on 16 vCPUs (AMD EPYC).", "Together these used 4.1 vCPU-hours.", "Its runs, timed or not, include those on its reference."]}}